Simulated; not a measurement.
{"title": "HCl breaking the last Si–N back bond of (*N)SiF₃, on amorphous Si₃N₄ with 4.3 NH₂ and 4.3 NH per nm² (after 2 HF), at site 1", "sort": "cleavage of the last back bond", "process": "chemical etching, by neutral molecules or atoms in a vacuum, with no ions, light or solvent", "equation": "(*N)SiF₃ + HCl(g) → *NH + SiClF₃(g)", "notation": "A star marks an atom that is bound to the rest of the solid, a dot a dangling bond, and (g) one molecule or atom in the gas.", "surface": "amorphous Si₃N₄ with 4.3 NH₂ and 4.3 NH per nm². On the reacting Si atom, F took the place of NH₂. The surface had already been through (*N)₃SiF + HF(g) → (*N)₂SiF₂ + *NH. Then came (*N)₂SiF₂ + HF(g) → (*N)SiF₃ + *NH. Each earlier step gave the lowest such product that a search found, whatever its barrier. The values are those of this slab's site 1 alone, and a glass's other sites can differ widely, even with the same formula.", "molecules": ["HCl, hydrogen chloride"], "series": [{"series": "A molecule breaks one of a surface atom's bonds (the proton's relay: none; the surface: amorphous Si₃N₄ with 4.3 NH₂ and 4.3 NH per nm²; the site: 1; the bond: to *N (a back bond); the atom's end groups: F₃; the atom's bonds to the solid: 1; the earlier steps: 2 × HF)", "what_changes": "the etchant", "here": "HCl"}, {"series": "A molecule breaks one of a surface atom's bonds (the etchant: HCl; the proton's relay: none; the atom's end groups: F₃; the atom's bonds to the solid: 1; the earlier steps: 2 × HF; the kind of bond: one to the solid)", "what_changes": "the surface and its site", "here": "amorphous Si₃N₄ with 4.3 NH₂ and 4.3 NH per nm²; site 1; (*N)SiF₃; bond to *N (a back bond)"}, {"series": "A molecule breaks one of a surface atom's bonds (the etchant: HCl; the proton's relay: none; the surface: amorphous Si₃N₄ with 4.3 NH₂ and 4.3 NH per nm²; the site: 1; the atom's end groups at first: F; the kind of bond: one to the solid; the earlier steps' gas: HF)", "what_changes": "the number of earlier steps on that atom", "here": "2, (*N)SiF₃, bond to *N (a back bond)"}], "method": {"slab": "The slab was cut from a glass that learned NEP potentials quenched from the melt, and that r²SCAN+rVV10 relaxed to zero stress. Its lower part is held, and the cut bonds there are capped with H. The learned PET-MAD-S 1.6 annealed both the glass and the slab's top, and r²SCAN+rVV10 then chose among several forms. For this record DFT relaxed all but the 39 held atoms of the slab's 107 (Si₃₁N₄₅H₂₈F₃), in a periodic cell of 10.73 by 10.87 Å at 87° (1.16 nm²) that is 25 Å high. The cell's sides and the held atoms' places were set beforehand, with our DFT code, another plane-wave PAW code.", "dft": "Plane-wave PAW DFT in VASP 6.6.1, with a cutoff of 500 eV, the Γ point alone, Gaussian smearing of 0.01 eV and a dipole correction. Each gas is one molecule in a box, at the same cutoff. The PAW datasets are VASP's Cl_h, F_GW_new, H_GW, N_GW_new and Si, whose projectors are applied in real space on slabs. Structures were converged on r²SCAN+rVV10's own forces, to 0.03 eV/Å unless a doubt says otherwise, by our optimiser, in which a learned potential only chooses the next point. Each energy is then a single point from a fresh start, with its total moment held at a whole number. Where a closed shell on a slab had orbitals that polarise easily, or a narrow gap, a start with opposed moments was tried too, and a triplet if that won, if the gap was narrow or, in r²SCAN+rVV10, if one atom had filled and empty levels close together. A molecule with a small gap was tried at other total moments. Other methods began from r²SCAN+rVV10's moments, and on a slab kept an open shell's total. The lowest state is given, and that search can miss a lower one. The values in HSE06-D3(BJ), rev-vdW-DF2 and RPBE are such single points on r²SCAN+rVV10's structures, and not those methods' own minima or saddles. RPBE has no dispersion term, so can put a state that dispersion binds, as it does a large adsorbed molecule, far too high. Short launches in RPBE start each run, seed its spins, and print the charges of r²SCAN+rVV10's orbitals, which they then hold still. Their energies and forces, of which VASP can warn, aren't used. HSE06's exact exchange is on VASP's coarser grid (PRECFOCK = Fast), which by an estimate puts about 1% of such cases off by 0.02 to 0.05 eV, or over 10% of a small value.", "search": "Paths were searched with the potential PET-MAD (PET-MAD-S 1.6, learned from r²SCAN without spin), with D3(BJ) added. From 1 choice of reacting atoms it relaxed 157 poses with the bonds half made, tried to climb from 8 of them to saddles, and drove the bonds from 16 other starts, and found 16 paths, repeats included. 2 of the lowest paths were then tried in DFT. The record gives one that runs downhill from the gas if there is one, and otherwise the lowest, preferring those without side reactions. Each saddle has a negative curvature in DFT, and was followed down on both sides. A lower path, or another reaction altogether, may exist. Any barrier between the gas and the path's start wasn't searched for in DFT. Beside those counts, a second search from 24 new starts, with another learned potential, offered DFT one further path. The lowest product was also sought by a second search, from new starts. Adsorbed forms were then sought again, by 228 relaxations on PET-MAD, this time also keeping those in which a proton passes to a base. Some began on the nearby NH₂ groups, which was only tried for hydrogen halides. DFT relaxed 3 of the new forms, which gave the adsorbed complex.", "zero_point_terms": "They are harmonic, from the vibrations of 9 atoms at and around the reacting bonds, with all the others held. DFT's are from central differences of 0.03 Å, which soften the turning of an X–H, so that a free H₂'s or HF's reads up to about 200i cm⁻¹. "}, "known_errors": ["Where 17 saddles from the same search were set against experiments, mostly for small molecules on silicon and metals, r²SCAN+rVV10's energy from the gas was off by 0.38 eV on average (70% of their mean size), and too low in 16. Against seven measured activation energies of eliminations from silanes, halodisilanes and germanes in the gas, r²SCAN+rVV10 with zero-point terms was off by 0.18 eV on average (8%), and missed our mark on the changes between like reactions (0.28 eV off, or about 100% of their mean size). On those molecules ωB97M-V (7%) and CCSD(T) (5%) met our marks. The highest step of one atom's removal didn't predict the measured activation energies of eight whole etches of Si and SiO₂, and missed our mark. Three of those, all by halogens or their atoms, had a stage for which no path to a stable product was found, and the other five were off by 0.8 eV on average (about 80%). These checks, and any counts of repeated searches, are from calculations in our DFT code, another code. The quickest 26 of 28 steps that were searched afresh in both codes had the same sort of outcome, though in one a search found only a part of the path. Their r²SCAN+rVV10 barriers and other energies differed by a mean 0.018 eV (under 2%), and by at most 0.05 eV but for two reaction energies (0.13 and 0.28 eV), whose searches probably found different products. The other 2 weren't compared.", "In a random 44 steps with a whole barrier, a harder search from another seed moved that by a mean 0.04 eV (3%), and lowered no highest saddle by over 0.05 eV, but in two it found only a barrier 0.3 or 0.5 eV (5 or 48%) higher. Of eight with a partial or stray path, it lowered one by 1.05 eV (75% of those barriers' mean). Of 11 with no barrier, it gave a saddle in one. ", "Energies are electronic ones, extrapolated to no smearing, with no zero-point, thermal or entropy terms and no spin–orbit coupling. They hold for this slab and coverage, and the slab's size wasn't varied for this case.", "A lower adsorbed form may still lie nearby. ", "A surface that earlier steps prepared may not be in its lowest form. "], "doubts": ["This is one patch of 1.2 nm² of one glass, whose sites differ from each other and from other patches'. Its top has tetrahedra that share an edge, which may be unusually reactive.", "Some of these results are doubtful; see the notes after them."], "reacting_bonds": {"mechanism_searched": "The reacting Si atom gains Cl, and the N atom from which it parts gains H.", "site_and_mechanism": "directly", "bonds_to_form": ["Si71–Cl108", "N70–H109"], "bonds_to_break": ["Cl108–H109", "Si71–N70"]}, "outcome": "Three saddles were found on the path. The step's largest rise is from the adsorbed complex to the products apart.", "values": [{"quantity": "barrier", "definition": "The energy of saddle 3 less that of the adsorbed complex. It's the path's largest rise from a minimum to a later saddle. The path itself starts 0.80 eV above the latter, and no barrier between those two was calculated. Each method takes its own largest such value, among the sound states that it calculated, so in RPBE it's from the adsorbed complex to saddle 2.", "eV": {"r²SCAN+rVV10": 1.42, "HSE06-D3(BJ)": 1.48, "rev-vdW-DF2": 1.39, "RPBE": 1.41}, "agreement": "The slab's 3 methods with dispersion span 0.09 eV, or 6% of r²SCAN+rVV10's value.", "zero_point_term_to_add_eV": {"r²SCAN+rVV10": -0.04}}, {"quantity": "saddle's energy from the gas", "definition": "The energy of saddle 3 less that of the reactants apart. It's negative where the saddle lies below the gas's level. Each method takes its own largest such value, among the sound states that it calculated, so in RPBE it's from the reactants apart to saddle 2.", "eV": {"r²SCAN+rVV10": 0.33, "HSE06-D3(BJ)": 0.38, "rev-vdW-DF2": 0.36, "RPBE": 0.87}, "agreement": "The slab's 3 methods with dispersion agree on the sign, and span 0.05 eV, or 15% of r²SCAN+rVV10's value. RPBE, without dispersion, has the same sign as r²SCAN+rVV10.", "zero_point_term_to_add_eV": {"r²SCAN+rVV10": 0.15}}, {"quantity": "reverse barrier", "definition": "The energy of saddle 3 less that of the path's end. It's the largest such rise on the way back from the path's end. Each method takes its own largest such value, among the sound states that it calculated, so in RPBE it's from the path's end to saddle 2.", "eV": {"r²SCAN+rVV10": 0.28, "HSE06-D3(BJ)": 0.26, "rev-vdW-DF2": 0.28, "RPBE": 0.7}, "agreement": "The slab's 3 methods with dispersion span 0.02 eV, or 7% of r²SCAN+rVV10's value.", "zero_point_term_to_add_eV": {"r²SCAN+rVV10": 0.01}}, {"quantity": "largest rise", "definition": "Each method's own largest rise from one state to a later one, between the reactants and the products, among the states that it calculated. In r²SCAN+rVV10 it's from the adsorbed complex to the products apart.", "eV": {"r²SCAN+rVV10": 1.51, "HSE06-D3(BJ)": 1.62, "rev-vdW-DF2": 1.41, "RPBE": 1.41}, "agreement": "The slab's 3 methods with dispersion span 0.21 eV, or 14% of r²SCAN+rVV10's value.", "zero_point_term_to_add_eV": {"r²SCAN+rVV10": -0.07}}, {"quantity": "adsorption energy", "definition": "The energy of the adsorbed complex less that of the reactants apart. It's negative where the gas binds, and includes a proton's move to a base. Only places near the reacting sites were searched.", "eV": {"r²SCAN+rVV10": -1.09, "HSE06-D3(BJ)": -1.1, "rev-vdW-DF2": -1.02, "RPBE": -0.53}, "agreement": "The slab's 3 methods with dispersion agree on the sign, and span 0.08 eV, or 7% of r²SCAN+rVV10's value. RPBE, without dispersion, has the same sign as r²SCAN+rVV10.", "zero_point_term_to_add_eV": {"r²SCAN+rVV10": 0.18}}, {"quantity": "reaction energy", "definition": "The energy of the products apart less that of the reactants apart. It's negative where the step releases energy. The surface after was relaxed from this path's end, and may not be in its lowest form.", "eV": {"r²SCAN+rVV10": 0.41, "HSE06-D3(BJ)": 0.51, "rev-vdW-DF2": 0.38, "RPBE": -0.04}, "agreement": "The slab's 3 methods with dispersion agree on the sign, and span 0.13 eV, or 32% of r²SCAN+rVV10's value. RPBE, without dispersion, has the opposite sign to r²SCAN+rVV10.", "zero_point_term_to_add_eV": {"r²SCAN+rVV10": 0.11}}, {"quantity": "reaction energy before anything leaves", "definition": "The energy of the path's end less that of the reactants apart.", "eV": {"r²SCAN+rVV10": 0.05, "HSE06-D3(BJ)": 0.12, "rev-vdW-DF2": 0.09, "RPBE": 0.18}, "agreement": "The slab's 3 methods with dispersion agree on the sign, and span 0.07 eV. RPBE, without dispersion, has the same sign as r²SCAN+rVV10.", "zero_point_term_to_add_eV": {"r²SCAN+rVV10": 0.13}}, {"quantity": "desorption energy of what leaves", "definition": "The energy of the products apart less that of the path's end. It includes the surface's relaxation afterwards, and no barrier to it was searched for.", "eV": {"r²SCAN+rVV10": 0.36, "HSE06-D3(BJ)": 0.4, "rev-vdW-DF2": 0.3, "RPBE": -0.22}, "agreement": "The slab's 3 methods with dispersion agree on the sign, and span 0.10 eV, or 28% of r²SCAN+rVV10's value. RPBE, without dispersion, has the opposite sign to r²SCAN+rVV10.", "zero_point_term_to_add_eV": {"r²SCAN+rVV10": -0.02}}], "rate_constants": {"about": "log₁₀ of rates in s⁻¹ over one saddle at one site, by harmonic transition-state theory. Each takes its method's energies, and r²SCAN+rVV10's quantum vibrations of the atoms that the zero-point terms cover, with those under 50 cm⁻¹ raised to that. The spread is that of the methods with dispersion. It isn't the whole error, since tunnelling, other paths, anharmonic motion and the other atoms' entropy are left out. None is given where a barrier is too low for the theory, or from a molecule that the method binds by under 3kT. They haven't been checked against measurements, and aren't rates of growth or etching.", "tables": [{"of": "From the gas over saddle 3. It's for a free site and an ideal gas at 1 Torr, and holds while adsorbed molecules mostly desorb again. None is given where they would mostly fill the site. In RPBE another of the path's rises is larger, so there the step can be slower than this.", "rates": [{"celsius": 250, "log10_per_second": {"r²SCAN+rVV10": -2.5, "HSE06-D3(BJ)": -3.1, "rev-vdW-DF2": -2.9, "RPBE": -6.9}, "spread_in_decades": 0.6}, {"celsius": 600, "log10_per_second": {"r²SCAN+rVV10": -0.7, "HSE06-D3(BJ)": -1.0, "rev-vdW-DF2": -0.9, "RPBE": -3.4}, "spread_in_decades": 0.3}]}, {"of": "From the adsorbed complex over saddle 3. In RPBE another of the path's rises is larger, so there the step can be slower than this. ", "rates": [{"celsius": 25, "log10_per_second": {"r²SCAN+rVV10": -11.2, "HSE06-D3(BJ)": -12.2, "rev-vdW-DF2": -10.6, "RPBE": -9.4}, "spread_in_decades": 1.6}, {"celsius": 250, "log10_per_second": {"r²SCAN+rVV10": -1.1, "HSE06-D3(BJ)": -1.7, "rev-vdW-DF2": -0.7, "RPBE": -0.1}, "spread_in_decades": 1.0}, {"celsius": 600, "log10_per_second": {"r²SCAN+rVV10": 4.3, "HSE06-D3(BJ)": 4.0, "rev-vdW-DF2": 4.5, "RPBE": 4.9}, "spread_in_decades": 0.5}]}, {"of": "Backwards from the path's end over saddle 3. The molecule can desorb instead, so this doesn't rank gases by how readily they react.", "rates": [{"celsius": 25, "log10_per_second": {"r²SCAN+rVV10": 6.7, "HSE06-D3(BJ)": 6.9, "rev-vdW-DF2": 6.7, "RPBE": null}, "spread_in_decades": 0.2}, {"celsius": 250, "log10_per_second": {"r²SCAN+rVV10": 8.7, "HSE06-D3(BJ)": 8.8, "rev-vdW-DF2": 8.7, "RPBE": null}, "spread_in_decades": 0.1}, {"celsius": 600, "log10_per_second": {"r²SCAN+rVV10": 9.8, "HSE06-D3(BJ)": 9.8, "rev-vdW-DF2": 9.8, "RPBE": null}, "spread_in_decades": 0.0}]}]}, "notes": ["In the adsorbed complex a proton is already shared or has passed to a base, and no other bond has changed. That is the lowest state found before the highest saddle.", "Where two minima follow each other on the path, the saddle between them wasn't located. They can differ in conformation or in bonding.", "A separate search over sites and conformers found no product of this equation alone that lies more than 0.05 eV below this path's."], "states": {"about": "All of these are r²SCAN+rVV10's, unless a key names another method. An atom's number is its place in the cell, and a bonded neighbour is any atom within about 1.3 times the sum of the covalent radii, which at a saddle can be a mere contact. Energies count from the surface before the step, with any arriving gas far away. An imaginary wavenumber is from DFT's curvature along a direction that the optimiser's model gave, so its size is roughly a lower limit. Stiff vibrations are the harmonic ones above 1300 cm⁻¹, of the atoms around the reacting bonds alone. A slab's gap and edges are those of the whole thin slab at its k-points, surface states and underside included, so they aren't the material's own. Where a molecule has no bound empty level, its LUMO is a state of its box. The dipole is the whole cell's, and is positive where its positive end is on top. Bader's charges are from VASP's smooth valence density, in basins that critic2 found, and in tests lay up to 0.23 e from those of our DFT code (about 6% of Si's, and 10% of H's). ", "in_order": [{"state": "the surface before the step", "is": "a minimum", "lengths_Å": {"Si71–N70": 1.67}, "bonded_neighbours_Å": {"N70": "Si71 1.67, Si69 1.72, Si60 1.78", "Si71": "F103 1.58, F104 1.58, F106 1.58, N70 1.67"}, "bader_charges_e": {"N70": -2.32, "Si71": 3.25}, "gap_eV": {"r²SCAN+rVV10": 3.96, "HSE06-D3(BJ)": 4.66}, "band_edges_from_the_vacuum_eV": {"r²SCAN+rVV10": {"highest_filled": -5.13, "lowest_empty": -1.17}, "HSE06-D3(BJ)": {"highest_filled": -5.77, "lowest_empty": -1.1}}, "dipole_e_Å": 0.1}, {"state": "the arriving gas", "is": "a molecule of HCl", "lengths_Å": {"Cl108–H109": 1.28}, "stiff_vibrations_per_cm": [2979], "bonded_neighbours_Å": {"Cl108": "H109 1.28", "H109": "Cl108 1.28"}, "bader_charges_e": {"Cl108": -0.3, "H109": 0.3}, "homo_lumo_gap_eV": {"r²SCAN+rVV10": 7.79, "HSE06-D3(BJ)": 8.3}}, {"state": "the adsorbed complex", "is": "a minimum off the path, the lowest that was found before the step's heavy atoms react, which may lie at another site", "energy_eV": -1.09, "lengths_Å": {"Cl108–H109": 3.39, "H109–N97": 1.02, "Cl108–H98": 1.9}, "stiff_vibrations_per_cm": [3352], "bonded_neighbours_Å": {"N97": "H109 1.02, H99 1.02, H98 1.08, Si63 1.87", "H98": "N97 1.08", "Cl108": "none", "H109": "N97 1.02"}, "bader_charges_e": {"N97": -1.52, "H98": 0.54, "Cl108": -0.77, "H109": 0.48, "sum over the atoms from the gas": -0.29}, "gap_eV": {"r²SCAN+rVV10": 4.13, "HSE06-D3(BJ)": 4.97}, "dipole_e_Å": -0.45, "other_bonds_since_the_reactants": "N97–H109 formed"}, {"state": "the path's start", "is": "a minimum", "energy_eV": -0.3, "lengths_Å": {"Si71–Cl108": 3.82, "N70–H109": 3.49, "Cl108–H109": 1.29, "Si71–N70": 1.66}, "stiff_vibrations_per_cm": [2836], "bonded_neighbours_Å": {"N70": "Si71 1.66, Si69 1.73, Si60 1.78", "Si71": "F104 1.58, F106 1.58, F103 1.60, N70 1.66", "Cl108": "H109 1.29", "H109": "Cl108 1.29"}, "bader_charges_e": {"N70": -2.32, "Si71": 3.24, "Cl108": -0.36, "H109": 0.36, "sum over the atoms from the gas": 0.01}, "gap_eV": {"r²SCAN+rVV10": 3.93, "HSE06-D3(BJ)": 4.64}, "dipole_e_Å": 0.14}, {"state": "saddle 1", "is": "a saddle", "energy_eV": 0.11, "lengths_Å": {"Si71–Cl108": 3.22, "N70–H109": 1.31, "Cl108–H109": 1.59, "Si71–N70": 1.74}, "angles_deg": {"H109–Cl108–Si71": 37, "N70–Si71–Cl108": 63, "Cl108–H109–N70": 165, "Si71–N70–H109": 90}, "imaginary_wavenumber_per_cm": 672, "stiff_vibrations_per_cm": [1370], "bonded_neighbours_Å": {"N70": "H109 1.31, Si71 1.74, Si69 1.79, Si60 1.89", "Si71": "F103 1.57, F106 1.57, F104 1.57, N70 1.74", "Cl108": "H109 1.59", "H109": "N70 1.31, Cl108 1.59"}, "bader_charges_e": {"N70": -2.17, "Si71": 3.24, "Cl108": -0.63, "H109": 0.44}, "gap_eV": {"r²SCAN+rVV10": 4.15, "HSE06-D3(BJ)": 5.01}, "dipole_e_Å": -0.34}, {"state": "intermediate 1", "is": "a minimum", "energy_eV": 0.05, "lengths_Å": {"Si71–Cl108": 3.28, "N70–H109": 1.08, "Cl108–H109": 2.01, "Si71–N70": 1.76}}, {"state": "saddle 2", "is": "a saddle", "energy_eV": 0.2, "lengths_Å": {"Si71–Cl108": 2.58, "N70–H109": 1.04, "Cl108–H109": 2.19, "Si71–N70": 1.8}, "angles_deg": {"H109–Cl108–Si71": 53, "N70–Si71–Cl108": 78, "Cl108–H109–N70": 118, "Si71–N70–H109": 95}, "stiff_vibrations_per_cm": [3166], "bonded_neighbours_Å": {"N70": "H109 1.04, Si69 1.80, Si71 1.80, Si60 1.92", "Si71": "F103 1.57, F106 1.58, F104 1.61, N70 1.80, Cl108 2.58", "Cl108": "Si71 2.58", "H109": "N70 1.04"}, "bader_charges_e": {"N70": -2.07, "Si71": 3.21, "Cl108": -0.76, "H109": 0.49}, "gap_eV": {"r²SCAN+rVV10": 4.18, "HSE06-D3(BJ)": 5.04}, "dipole_e_Å": -0.43}, {"state": "intermediate 2", "is": "a minimum", "energy_eV": 0.18, "lengths_Å": {"Si71–Cl108": 2.31, "N70–H109": 1.03, "Cl108–H109": 2.3, "Si71–N70": 1.85}}, {"state": "intermediate 3", "is": "a minimum", "energy_eV": 0.32, "lengths_Å": {"Si71–Cl108": 2.09, "N70–H109": 1.02, "Cl108–H109": 2.79, "Si71–N70": 2.08}}, {"state": "saddle 3", "is": "a saddle", "energy_eV": 0.33, "lengths_Å": {"Si71–Cl108": 2.05, "N70–H109": 1.02, "Cl108–H109": 2.88, "Si71–N70": 2.32}, "angles_deg": {"H109–Cl108–Si71": 57, "N70–Si71–Cl108": 85, "Cl108–H109–N70": 85, "Si71–N70–H109": 86}, "stiff_vibrations_per_cm": [3410], "bonded_neighbours_Å": {"N70": "H109 1.02, Si69 1.76, Si60 1.83, Si71 2.32", "Si71": "F104 1.59, F103 1.59, F106 1.60, Cl108 2.05, N70 2.32", "Cl108": "Si71 2.05", "H109": "N70 1.02"}, "bader_charges_e": {"N70": -1.94, "Si71": 3.19, "Cl108": -0.76, "H109": 0.44}, "gap_eV": {"r²SCAN+rVV10": 3.97, "HSE06-D3(BJ)": 4.7}, "dipole_e_Å": -0.13}, {"state": "the path's end", "is": "a minimum", "energy_eV": 0.05, "lengths_Å": {"Si71–Cl108": 2.0, "N70–H109": 1.02, "Cl108–H109": 3.16, "Si71–N70": 3.43}, "stiff_vibrations_per_cm": [3512], "bonded_neighbours_Å": {"N70": "H109 1.02, Si69 1.72, Si60 1.76", "Si71": "F104 1.56, F103 1.57, F106 1.57, Cl108 2.00", "Cl108": "Si71 2.00", "H109": "N70 1.02"}, "bader_charges_e": {"N70": -1.97, "Si71": 3.22, "Cl108": -0.74, "H109": 0.43}, "gap_eV": {"r²SCAN+rVV10": 3.55, "HSE06-D3(BJ)": 4.13}, "dipole_e_Å": 0.44}, {"state": "the surface after the step", "is": "a minimum", "lengths_Å": {"N70–H109": 1.01}, "stiff_vibrations_per_cm": [3551], "bonded_neighbours_Å": {"N70": "H109 1.01, Si69 1.71, Si60 1.75", "H109": "N70 1.01"}, "bader_charges_e": {"N70": -1.99, "H109": 0.45}, "gap_eV": {"r²SCAN+rVV10": 3.68, "HSE06-D3(BJ)": 4.24}, "band_edges_from_the_vacuum_eV": {"r²SCAN+rVV10": {"highest_filled": -4.44, "lowest_empty": -0.76}, "HSE06-D3(BJ)": {"highest_filled": -5.09, "lowest_empty": -0.85}}, "dipole_e_Å": 0.55}, {"state": "the leaving gas", "is": "a molecule of SiClF₃", "lengths_Å": {"Si71–Cl108": 2.0}, "bonded_neighbours_Å": {"Si71": "F103 1.57, F104 1.57, F106 1.57, Cl108 2.00", "Cl108": "Si71 2.00"}, "bader_charges_e": {"Si71": 3.22, "Cl108": -0.74}, "homo_lumo_gap_eV": {"r²SCAN+rVV10": 8.68, "HSE06-D3(BJ)": 9.21}}]}, "structures": {"about": "Positions in Å of the reacting groups and the atoms that hold them, with the vacuum along +z. The minima and saddles are r²SCAN+rVV10's. The slab is periodic in its plane, so two bonded atoms may be printed a cell apart.", "the path's start": "Si60 4.49 10.65 12.23; Si69 2.20 9.32 12.88; N70 3.27 10.53 13.52; Si71 3.01 11.38 14.92; F103 3.17 10.45 16.21; F104 1.57 12.01 15.07; F106 4.06 12.53 15.16; Cl108 6.43 10.30 16.24; H109 5.16 10.17 16.43", "saddle 1": "Si60 4.52 10.65 12.20; Si69 2.20 9.28 12.92; N70 3.33 10.45 13.65; Si71 2.74 11.53 14.88; F103 2.48 10.70 16.19; F104 1.35 12.21 14.61; F106 3.80 12.64 15.20; Cl108 5.33 9.74 15.60; H109 4.19 9.95 14.50", "saddle 2": "Si60 4.57 10.65 12.16; Si69 2.17 9.27 12.90; N70 3.39 10.36 13.65; Si71 3.12 11.46 15.06; F103 2.78 10.67 16.37; F104 1.63 11.95 14.66; F106 3.80 12.88 15.22; Cl108 5.52 10.63 15.48; H109 4.03 9.73 14.16", "saddle 3": "Si60 4.50 10.64 12.24; Si69 2.20 9.27 12.91; N70 3.35 10.39 13.64; Si71 2.58 11.36 15.61; F103 2.60 9.82 16.02; F104 1.44 11.91 14.65; F106 1.99 11.96 16.96; Cl108 4.44 12.22 15.71; H109 3.92 9.79 14.25", "the path's end": "Si60 4.49 10.64 12.24; Si69 2.20 9.33 12.89; N70 3.27 10.54 13.50; Si71 2.02 12.01 16.35; F103 2.36 10.48 16.48; F104 1.01 12.24 15.18; F106 1.32 12.46 17.67; Cl108 3.71 13.05 16.10; H109 3.61 10.36 14.44"}, "notes_on_the_results": {"doubts": ["The path's start lies 0.80 eV above the adsorbed complex. No path up to it was converged, so a higher saddle may lie there."]}, "run_times": ["r²SCAN+rVV10 relaxation in VASP, with the learned potential PET-MAD choosing the steps (103 atoms): 862 s on 16 vCPUs (AMD EPYC).", "r²SCAN+rVV10 single point in VASP, after a rough start in RPBE, 27 runs (103 to 109 atoms): 146 to 250 s each on 32 vCPUs (AMD EPYC, Intel Xeon).", "search for the lowest product with the learned potential PET-MAD and D3(BJ), 3 runs (105 to 109 atoms): 233 to 853 s each on 16 vCPUs (AMD EPYC).", "r²SCAN+rVV10 relaxation in VASP, with the learned potential PET-MAD choosing the steps, 21 runs (103 to 109 atoms): 192 to 615 s each on 32 vCPUs (AMD EPYC, Intel Xeon).", "r²SCAN+rVV10 relaxation of a molecule in VASP, with the learned potential PET-MAD choosing the steps, 4 runs (2 to 5 atoms): 57 to 207 s each on 8 vCPUs (AMD EPYC, Intel Xeon).", "r²SCAN+rVV10 single point of a molecule in VASP, after a rough start in RPBE, 4 runs (2 to 5 atoms): 91 to 102 s each on 8 vCPUs (AMD EPYC, Intel Xeon).", "relaxations with the learned potential PET-MAD and D3(BJ) (107 atoms): 586 s on 8 vCPUs (AMD EPYC).", "search for the step's paths with the learned potential PET-MAD and D3(BJ) (109 atoms): 2,995 s on 16 vCPUs (AMD EPYC).", "starts for a second search with the learned potential PET-MAD and D3(BJ) (109 atoms): 343 s on 8 vCPUs (Intel Xeon).", "searches for saddles and their ends with a learned potential, and not DFT (109 atoms): 90 s on one shared H100.", "single points on a second search's paths with the learned potential PET-MAD and D3(BJ) (109 atoms): 88 s on 4 vCPUs (Intel Xeon).", "r²SCAN+rVV10 search for saddles and their ends in VASP, with the learned potential PET-MAD choosing the steps (109 atoms): 4,113 s on 32 vCPUs (AMD EPYC).", "first guesses at the step's saddles with the learned potential PET-MAD and D3(BJ) (109 atoms): 593 s on 16 vCPUs (AMD EPYC).", "relaxations with a learned potential, and not DFT (104 atoms): 18 s on one shared H100.", "checks of the proposed structures with the learned potential PET-MAD and D3(BJ) (109 atoms): 84 s on 8 vCPUs (AMD EPYC).", "rev-vdW-DF2 single point of a molecule in VASP, after a rough start in RPBE, 2 runs (2 to 5 atoms): 48 to 56 s each on 8 vCPUs (AMD EPYC, Intel Xeon).", "RPBE single point of a molecule in VASP, after a rough start in RPBE, 2 runs (2 to 5 atoms): 26 to 28 s each on 8 vCPUs (AMD EPYC, Intel Xeon).", "HSE06-D3(BJ) single point of a molecule in VASP, after a rough start in RPBE, 2 runs (2 to 5 atoms): 36 to 37 s each on 8 vCPUs (AMD EPYC).", "rev-vdW-DF2 single point in VASP, after a rough start in RPBE, 8 runs (104 to 109 atoms): 116 to 173 s each on 16 vCPUs (AMD EPYC, Intel Xeon).", "RPBE single point in VASP, after a rough start in RPBE, 8 runs (104 to 109 atoms): 82 to 713 s each on 16 vCPUs (AMD EPYC, Intel Xeon).", "HSE06-D3(BJ) single point in VASP, after a rough start in RPBE, 8 runs (104 to 109 atoms): 153 to 372 s each on 32 vCPUs (AMD EPYC, Intel Xeon).", "r²SCAN+rVV10 force constants by finite differences in VASP, 8 runs (104 to 109 atoms): 976 to 5,057 s each on 32 vCPUs (AMD EPYC, Intel Xeon).", "r²SCAN+rVV10 force constants by finite differences in VASP, 2 runs (2 to 5 atoms): 359 to 925 s each on 8 vCPUs (AMD EPYC).", "search for adsorbed complexes with the learned potential PET-MAD and D3(BJ), 2 runs (109 atoms): 557 to 719 s each on 16 vCPUs (AMD EPYC, Intel Xeon)."]}